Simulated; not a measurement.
{"step": "Ge–Ge + H₂O → Ge–OH + H–Ge", "site": "a vacancy of O", "place": "2.1 Å into the amorphous GeO₂ from interface 1, Ge(001) under GeO₂", "stack": "GeO₂ on Ge(001)", "series": ["the reactions of one O vacancy (at O141, a vacancy of O) in a stack of GeO₂ on Ge(001), by the reagent", "the step Ge–Ge + H₂O → Ge–OH + H–Ge, at the O vacancy of amorphous GeO₂ in a stack of GeO₂ on Ge(001), by its depth at interface 1, Ge(001) under GeO₂"], "model": "The clean cell has 193 atoms and is 11.4 × 11.4 Å in the plane. It repeats 18 Å of Ge and 11 Å of amorphous GeO₂, with no vacuum. In the plane the Ge has r²SCAN's lattice constant (a = 5.677 Å). The film is one small, fully bonded network of about 3.6 g/cm³, which stands in for the glass. The channel's atoms with one, two and three bonds to O number 4, 4 and 0 at interface 1, and 1, 4 and 3 at interface 2. The cell is one of 48 networks that were annealed by switching bonds under a model of springs, with six H atoms on chosen sorts of site. The learned potential PET-MAD relaxed the lowest, and r²SCAN chose among eight for a low energy, a clean gap, a small field in the channel and a usual density. The cell was aged until 47 anneals and pushes with PET-MAD proposed nothing that r²SCAN put 0.01 eV lower. r²SCAN then relaxed its atoms and its period. A real interface has many local structures, and this is only one.", "method": "Plane-wave PAW DFT in our DFT code, with waves that fade out about a cutoff of 510 eV and end at 561, the one k-point (¼, ¼, ¼) and 0.01 eV of Gaussian smearing. A model of springs sketched routes for this step, with its possible partners and the sides from which they meet. A learned potential followed those, and proposed 4 routes. The meta-GGA r²SCAN took a single point at each one's top, and relaxed the ends of each, with all atoms free in a fixed lattice. It ran a climbing-image nudged elastic band of five inner images on 2 of them, and the one with about the lowest top is given, with a preference for the named bonds and for low ends. The screened hybrid HSE06 then relaxed that route's ends and band again. The values in the double range-separated hybrid HISS are single points on HSE06's structures. The values in r²SCAN+rVV10 and the GGA RPBE are single points on r²SCAN's structures. The periodic images of each stage's fitted dipole are removed by this study's own model of layered dielectrics. Every functional's start, top and end were solved with a search for lower electronic states. This is one step at one site of one model, and another mechanism can be lower. The energies have no vibrations, tunnelling or temperature.", "known_errors": "Against 10 measured activation energies of H₂'s reaction with dangling bonds and of the H's loss, with zero-point terms, HSE06 was 0.35 eV off on average (16% of their size). That missed our marks, but beat predicting no change between like cases. The others' mean misses were: HISS 0.36 eV (17%), r²SCAN 0.39 eV (18%). At the Si and Ge of a channel, its barriers counted from H₂ in the gas were on average 0.33 eV too low (21%), and its energies to free an H atom 0.48 eV too high (18%). Some of the measured barriers count from H₂ dissolved in the oxide, which could move that first error by 0.1 eV (6%) either way. Those are all in Si, SiGe, SiC or SiO₂, and no other material's, passivant's or step's energy was checked. In 162 cases drawn at random, a wider search from another seed found a top over 0.1 eV lower in r²SCAN for 11, by up to 1.05 eV (65% of its barrier). In 124 cases, VASP's r²SCAN barrier on the same structures differed by 0.01 eV on average (0.9%). A site alone was relaxed once from the clean stack's structure, with no search for lower forms. ", "notes": ["An H lies between its bonds at only one of HSE06's and r²SCAN's tops. So r²SCAN's zero-point terms may not suit the hybrids' barriers, and neither the hybrids' rates nor an isotope ratio is given."], "conventions": "The reaction energy is the end's less the start's. Each is this route's own local minimum, with the reactants or the products side by side, and their lowest form can lie well under it. Atoms keep their numbers in the clean stack, but for added ones and the site's own H, which follow those, and z runs across the layers. Each near atom is given in one periodic image, so a bond may cross the cell's edge. An IAO charge is an atom's charge in our DFT code's intrinsic atomic orbitals.", "bonds_in_HSE06": {"broken": ["Ge126–Ge131", "O194–H196"], "formed": ["Ge126–H196", "Ge131–O194"]}, "barrier_eV": {"HSE06": 1.71, "HISS": 1.89, "r²SCAN": 1.58, "r²SCAN+rVV10": 1.55, "RPBE": 1.48}, "reverse_barrier_eV": {"HSE06": 0.86, "HISS": 1.03, "r²SCAN": 0.78, "r²SCAN+rVV10": 0.76, "RPBE": 0.66}, "reaction_energy_eV": {"HSE06": 0.86, "HISS": 0.86, "r²SCAN": 0.8, "r²SCAN+rVV10": 0.79, "RPBE": 0.81}, "eV over the neutral site alone and H₂O in the gas": {"start": {"HSE06": 0.2, "HISS": 0.15, "r²SCAN": -0.05, "r²SCAN+rVV10": -0.28, "RPBE": 0.7}, "top": {"HSE06": 1.91, "HISS": 2.03, "r²SCAN": 1.53, "r²SCAN+rVV10": 1.27, "RPBE": 2.18}, "end": {"HSE06": 1.05, "HISS": 1.0, "r²SCAN": 0.75, "r²SCAN+rVV10": 0.52, "RPBE": 1.52}}, "agreement_of_the_functionals": {"spread_of_the_barrier": "0.41 eV, or 24% of HSE06's barrier", "all_give_the_reaction_energy_one_sign": true}, "paths": {"HSE06": {"distance_along_it_angstrom": [0.0, 2.21, 3.1, 4.48, 5.86, 8.01, 9.6], "uncorrected_energy_eV": [0.0, 0.69, 1.28, 1.71, 1.27, 0.95, 0.86], "lengths_angstrom": {"Ge126–Ge131": [2.43, 2.46, 2.7, 3.46, 3.57, 3.4, 3.32], "Ge126–H196": [3.62, 3.02, 2.47, 1.82, 1.49, 1.5, 1.51], "Ge131–O194": [2.48, 2.08, 1.96, 1.82, 1.76, 1.78, 1.79], "O194–H196": [0.98, 0.97, 0.96, 1.13, 1.93, 2.26, 2.33]}}, "r²SCAN": {"distance_along_it_angstrom": [0.0, 1.88, 3.8, 5.0, 6.58, 8.2, 9.67], "uncorrected_energy_eV": [0.0, 0.53, 1.58, 1.19, 1.07, 0.86, 0.8], "lengths_angstrom": {"Ge126–Ge131": [2.43, 2.45, 3.23, 3.6, 3.53, 3.38, 3.32], "Ge126–H196": [3.62, 3.19, 2.13, 1.5, 1.49, 1.51, 1.51], "Ge131–O194": [2.45, 2.13, 1.88, 1.76, 1.77, 1.78, 1.79], "O194–H196": [0.99, 0.98, 1.0, 1.82, 2.12, 2.3, 2.35]}}}, "hydrogen's_vibrations_in_r²SCAN": {"moving_atoms_with_all_others_held": ["H196"], "harmonic_modes_per_cm": {"start": [872, 1299, 3140], "top": [710, 987, 2836], "end": [570, 991, 2163]}, "note": "The top's unstable mode needs atoms that are held here, so it isn't among these, and the top's zero-point term keeps a mode too many.", "zero_point_energy_to_add_eV": {"barrier": {"H": -0.048, "D": -0.034}, "reverse_barrier": {"H": 0.05, "D": 0.035}, "reaction_energy": {"H": -0.098, "D": -0.07}}}, "rates": {"about": "Estimates as (kT/h) exp(−barrier/kT), with any zero-point term above, and with no entropy or tunnelling. They are for atoms that already lie as at that end, so the supply of a reactant isn't in them. A barrier under 0.15 eV has none, nor has a path with no top between its ends, or an end that is held or that lies over a dip. The isotope ratio is from the harmonic partition functions of the modes above. An error of 0.1 eV is a factor of 18 at 125 °C, and of 6 at 400 °C.", "forward at 125 °C": {"log10_per_second": {"r²SCAN": -6.5, "r²SCAN+rVV10": -6.1, "RPBE": -5.2}, "spread_in_decades": 1.3}, "forward at 400 °C": {"log10_per_second": {"r²SCAN": 1.7, "r²SCAN+rVV10": 1.9, "RPBE": 2.4}, "spread_in_decades": 0.7}, "reverse at 125 °C": {"log10_per_second": {"r²SCAN": 2.4, "r²SCAN+rVV10": 2.7, "RPBE": 3.9}, "spread_in_decades": 1.5}, "reverse at 400 °C": {"log10_per_second": {"r²SCAN": 6.9, "r²SCAN+rVV10": 7.1, "RPBE": 7.8}, "spread_in_decades": 0.9}}, "electrons_in_HSE06": {"gap of Ge, eV": 0.67, "start": {"iao_charges": {"O194": -0.78, "H195": 0.39, "H196": 0.37, "Ge126": 1.22, "Ge131": 1.24}}, "top": {"iao_charges": {"O194": -0.71, "H195": 0.39, "H196": 0.21, "Ge126": 1.0, "Ge131": 1.65}}, "end": {"iao_charges": {"O194": -0.81, "H195": 0.39, "H196": -0.09, "Ge126": 1.36, "Ge131": 1.62}, "localised orbitals over the valence edge of Ge": [{"eV": -3.12, "spin": "both", "filling": 1.0, "largest_shares": {"O147": 0.18, "H196": 0.11, "O194": 0.08, "O137": 0.04}}]}}, "ends_in_HSE06": {"start": [{"atom": "O194", "bonds_angstrom": {"H195": 0.968, "H196": 0.982}, "bond_angles_degrees": [101.7]}, {"atom": "H195", "bonds_angstrom": {"O194": 0.968}}, {"atom": "H196", "bonds_angstrom": {"O194": 0.982}}, {"atom": "Ge126", "bonds_angstrom": {"O147": 1.77, "O145": 1.773, "O156": 1.791, "Ge131": 2.426}, "bond_angles_degrees": [94.6, 106.1, 106.5, 111.0, 112.1, 123.5]}, {"atom": "Ge131", "bonds_angstrom": {"O188": 1.739, "O192": 1.76, "O146": 1.815, "Ge126": 2.426}, "bond_angles_degrees": [89.0, 100.1, 108.7, 109.4, 120.1, 123.3]}], "end": [{"atom": "O194", "bonds_angstrom": {"H195": 0.982, "Ge131": 1.785}, "bond_angles_degrees": [108.5]}, {"atom": "H195", "bonds_angstrom": {"O194": 0.982}}, {"atom": "H196", "bonds_angstrom": {"Ge126": 1.512}}, {"atom": "Ge126", "bonds_angstrom": {"H196": 1.512, "O147": 1.778, "O145": 1.782, "O156": 1.789}, "bond_angles_degrees": [96.3, 100.3, 104.1, 110.8, 119.7, 123.1]}, {"atom": "Ge131", "bonds_angstrom": {"O188": 1.724, "O192": 1.734, "O146": 1.747, "O194": 1.785}, "bond_angles_degrees": [96.2, 101.0, 108.1, 112.2, 117.3, 121.6]}]}, "near_atoms_in_HSE06_angstrom": {"start": {"H196": [1.19, 1.33, -0.93], "O194": [0.27, 1.35, -1.27], "Ge126": [-0.7, -1.59, 0.06], "H195": [0.13, 2.3, -1.41], "Ge131": [-1.66, 0.64, 0.12], "O134": [2.67, 1.24, -0.42], "O147": [-0.34, -2.17, 1.69], "O172": [2.09, 0.43, 2.18], "O145": [0.52, -2.1, -1.12], "O146": [-3.19, -0.07, 0.78], "O156": [-2.23, -2.39, -0.44], "O192": [-2.28, 1.37, -1.36], "Ge118": [2.62, 1.78, 1.24], "Ge92": [1.43, -1.33, -2.48], "O135": [1.49, 3.09, 1.27], "O188": [-1.11, 1.89, 1.19], "Ge97": [3.31, -0.12, -1.4], "Ge89": [-2.06, 0.85, -3.04], "Ge122": [-3.71, -1.48, -0.1], "Ge83": [0.0, -0.06, -4.06], "O158": [1.06, 3.96, -1.39], "Ge129": [-1.07, -3.09, 2.99], "Ge114": [-1.49, 2.44, 2.8], "Ge115": [1.19, 4.48, 0.27], "H99": [-0.87, -4.11, -1.6], "O150": [-4.5, -1.1, -1.61], "O175": [1.79, -1.17, 4.39], "O152": [-2.69, 1.41, 3.46], "Ge90": [1.83, 4.53, -2.9]}, "top, those over 0.1 Å from the start": {"H196": [0.0, 0.0, 0.0], "O194": [-0.24, 1.11, -0.05], "Ge126": [-0.36, -1.78, -0.02], "H195": [0.26, 1.81, 0.45], "Ge131": [-2.05, 1.23, 0.1], "O134": [2.6, 1.17, -0.52], "O147": [-0.15, -2.38, 1.68], "O145": [0.67, -2.62, -1.33], "O146": [-2.93, -0.11, 0.76], "O156": [-2.03, -2.44, -0.45], "O192": [-2.42, 1.58, -1.54], "Ge118": [2.6, 1.71, 1.12], "Ge92": [1.52, -1.58, -2.51], "O135": [1.27, 2.88, 1.12], "O188": [-2.0, 2.57, 1.17], "Ge89": [-1.99, 0.84, -3.13], "Ge122": [-3.48, -1.55, -0.14], "Ge83": [0.1, -0.14, -4.01], "O158": [0.96, 4.09, -1.36], "Ge114": [-1.91, 2.76, 2.92], "Ge115": [1.09, 4.46, 0.33], "H99": [-0.94, -4.28, -1.51], "O150": [-4.31, -1.04, -1.58], "O175": [1.76, -1.24, 4.32], "O152": [-2.99, 1.61, 3.59]}, "end, those over 0.1 Å from the start": {"H196": [-0.01, -0.91, 1.19], "O194": [-0.37, 0.09, -0.88], "Ge126": [-0.38, -2.05, 0.26], "H195": [0.48, 0.5, -0.63], "Ge131": [-1.69, 0.99, -0.08], "O134": [2.21, 1.02, -0.41], "O147": [-0.36, -3.33, 1.5], "O172": [1.99, 0.39, 2.24], "O145": [0.69, -2.46, -1.1], "O146": [-2.99, 0.05, 0.62], "O156": [-2.03, -2.26, -0.39], "O192": [-2.2, 1.85, -1.5], "Ge118": [2.47, 1.69, 1.19], "Ge92": [1.41, -1.5, -2.45], "O135": [1.55, 3.15, 1.34], "O188": [-0.84, 1.77, 1.19], "Ge97": [3.17, -0.16, -1.37], "Ge89": [-1.99, 1.02, -3.1], "Ge122": [-3.55, -1.44, -0.12], "Ge129": [-1.08, -3.56, 3.06], "Ge114": [-1.35, 2.26, 2.79], "O150": [-4.37, -1.06, -1.6], "O175": [1.73, -1.29, 4.36], "O152": [-2.35, 1.03, 3.48]}}, "other_routes_in_r²SCAN": ["Its top lies 0.72 eV under the given one's, and in it Ge126–H196 also breaks, Ge131–O194 also breaks, Ge126–Ge131 doesn't change as named and O194–H196 doesn't change as named."], "run_times": ["r²SCAN relaxation in our DFT code (193 atoms): 119 s on 16 vCPUs (AMD EPYC).", "r²SCAN single point with a search for lower states in our DFT code, 5 runs (192 to 195 atoms): 159 to 474 s each on 16 vCPUs (AMD EPYC, AMD EPYC 9755, Intel Xeon).", "sketches of the reaction's routes from a model of springs: 4 s on 2 vCPUs (AMD EPYC).", "searches for saddles and their ends with a learned potential, and not DFT (195 atoms): 43 s on one shared H100.", "r²SCAN single point in our DFT code, 4 runs (195 atoms): 45 to 156 s each on 16 vCPUs (AMD EPYC, Intel Xeon).", "r²SCAN relaxation of a reaction's end in our DFT code, 9 runs (192 to 195 atoms): 145 to 586 s each on 16 vCPUs (AMD EPYC, AMD EPYC 9755, Intel Xeon).", "r²SCAN elastic band in our DFT code, 2 runs (195 atoms): 1,159 to 1,281 s each on 32 vCPUs (AMD EPYC, Intel Xeon).", "HSE06 relaxation in our DFT code (193 atoms): 317 s on 32 vCPUs (AMD EPYC).", "HSE06 single point with a search for lower states in our DFT code (193 atoms): 48 s on one H200.", "HSE06 relaxation of a reaction's end in our DFT code, 2 runs (195 atoms): 303 to 461 s each on 32 vCPUs (AMD EPYC, AMD EPYC 9755).", "HSE06 elastic band in our DFT code (195 atoms): 4,245 s on 32 vCPUs (AMD EPYC).", "HSE06 single point with a search for lower states in our DFT code, 3 runs (195 atoms): 815 to 896 s each on 32 vCPUs (AMD EPYC).", "HSE06 relaxation of a reaction's end in our DFT code (192 atoms): 20 s on one H100.", "HSE06 single point with a search for lower states in our DFT code (192 atoms): 43 s on one H100.", "HISS single point with a search for lower states in our DFT code, 3 runs (195 atoms): 1,028 to 2,136 s each on 32 vCPUs (AMD EPYC, Intel Xeon).", "HISS single point with a search for lower states in our DFT code (193 atoms): 60 s on one H200.", "HISS single point with a search for lower states in our DFT code (192 atoms): 57 s on one H100.", "RPBE single point with a search for lower states in our DFT code, 5 runs (192 to 195 atoms): 138 to 447 s each on 16 vCPUs (AMD EPYC, Intel Xeon).", "r²SCAN+rVV10 single point with a search for lower states in our DFT code, 5 runs (192 to 195 atoms): 163 to 431 s each on 16 vCPUs (AMD EPYC, Intel Xeon).", "r²SCAN displacements of hydrogen in our DFT code, 3 runs (195 atoms): 200 to 796 s each on 16 vCPUs (AMD EPYC, Intel Xeon, Intel Xeon Platinum 8375C)."]}